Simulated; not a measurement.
{"fragment": "TiF", "formula": "TiF", "face": "C54-TiSi₂(131)", "about": "Part of a network of reactions for the thermal atomic layer deposition of TiSi2 on itself. The slab was cut from the crystal at rev-vdW-DF2's lattice (a = 4.805, b = 8.267, c = 8.541 Å), and is 7.5 Å thick, with its lowest 50% of atoms held and Si and Ti outermost. In rev-vdW-DF2 its surface energy is 10% above that of the lowest face that was tried, (111), at chemical potentials midway between those of the film's equilibria with its two neighbouring solids. In rev-vdW-DF2's tests of this slab with Cl, CO and an adatom, a finer k-mesh than the energies' moved an energy of adsorption by up to 0.01 eV (0.8%), a wider cell (where the site was the same) by 0.008 eV (0.5%), and more held layers by 0.01 eV (0.7%), where the percentages are of those energies' mean size. By rev-vdW-DF2's static energies this ending would take up more Si even at the film's Si-poor limit, so a lone fragment here binds to a face that would probably be partly covered. The film is taken to be this form of the crystal, though it may grow in another, or be amorphous.", "method": "Plane-wave PAW DFT. rev-vdW-DF2 made the structures and vibrations, from starts that learned potentials proposed, and r²SCAN+rVV10, optB88-vdW and RPBE are single points on those structures. optB88-vdW is close kin to rev-vdW-DF2, so their agreement shows little, and RPBE has no dispersion, so it binds large fragments too weakly. A star marks what is adsorbed. Each fragment is alone in its cell on a clean face, where a film that grows is crowded and rough. Energies are electronic, with no zero-point energy unless they say so. The slab is Ti24Si48, with its lowest 36 atoms held, in a cell of 1.11 nm² by 25 Å, with a dipole correction. Its k-mesh is 2×2 shifted for structures and 3×3 shifted for energies, which are extrapolated from a Gaussian smearing of 0.2 eV. Each energy had a search for lower electronic states. rev-vdW-DF2's also tested for a magnet, and the other methods have spin only where it found one. Free molecules and solids were relaxed in rev-vdW-DF2 too, in cells and meshes of their own, and each method has one cutoff for them and the slab. Atoms count as bonded within 1.22 times the sum of their covalent radii plus 0.1 Å, and hollows of different stacking aren't told apart. Wavenumbers are with the slab held still, so by the reduced mass the stretch of a bond to one of its atoms is too low, by up to about half where that atom is much the lighter.", "search": "The learned potential PET-MAD relaxed 40 starts, which were made by docking it at random sites. It then tried 16 changes to the lowest. Another learned potential relaxed 48 more starts. DFT relaxed 5 of the proposed structures.", "known_errors": ["Against 9 binding energies of H, O and small molecules on Ru, Rh and Ir, derived from measurements, the mean absolute error was 0.33 eV (29% of the mean size) in rev-vdW-DF2, 0.49 (43%) in r²SCAN+rVV10, 0.33 (29%) in optB88-vdW and 0.29 (25%) in RPBE. In rev-vdW-DF2, all of them were too strong. RPBE's error is mostly that of NH₃ and two alkanes, which it binds too weakly or not at all. In rev-vdW-DF2, 7 differences between them of over 0.2 eV (0.61 on average) were 25% off, and 100% had the right sign. So rev-vdW-DF2 missed our pass mark (0.2 eV and 25%, with differences under 50% off and 85% right in sign). Trends between faces are barely tested. No measured case had a halogen, a precursor or a large ligand, or was on Mo or a compound.", "In all 26 whole reactions that were checked against tabulated enthalpies (of metal halides, carbonyls and RuO₄), all four methods put the way from the gaseous precursor to the film too far uphill, by a mean 1.6 to 1.9 eV a molecule (47% to 57% of the mean size). Their spread doesn't show this error, and how it's shared among the steps is unknown.", "A random 75 early fragments were searched again, about three times as hard and from another seed. In rev-vdW-DF2 that found a state over 0.1 eV lower (3% of a mean formation energy) in 6 of them, by at most 0.8 eV. The larger ones among them had had about 50 to 65 starts on PET-MAD, where later ones have 112."], "formation_energy_eV": {"reaction": "Ti(solid) + HF(g) → TiF* + 0.5 H2(g)", "rev-vdW-DF2": -2.23, "r²SCAN+rVV10": -2.51, "optB88-vdW": -2.36, "RPBE": -1.99, "range": "0.52 eV, 23% of their mean size (0.28 eV without RPBE)", "signs": "agree"}, "in_rev-vdW-DF2": {"bonded": "Ti to 3 Si and 2 Ti; F to 1 Ti", "bonds_to_the_slab_Å": {"Ti1–Si(s)": [2.47, 2.53, 2.6], "Ti1–Ti(s)": [2.77, 2.98], "F2–Ti(s)": [2.03]}, "own_bonds_Å": {"Ti1–F2": 1.97}, "bader_charge_e": 0.37, "bader_charges_e": {"Ti1": 1.12, "F2": -0.74}, "work_function_eV": {"clean": 4.38, "with_it": 4.2}, "d_band_centre_of_the_bonded_atoms_when_clean_eV": 0.95, "moment_of_the_cell_μB": 1.05, "largest_move_of_a_slab_atom_Å": 0.27, "wavenumbers_cm-1": "129 150 184 215 286 469", "poses_and_their_eV_above_it_on_the_structures_mesh": [["Ti to 3 Si and 2 Ti; F to 1 Ti", 0.0], ["Ti to 4 Si and 2 Ti; F to 1 Ti", 0.04], ["Ti to 3 Si and 2 Ti; F to 1 Ti", 0.08], ["Ti to 3 Si and 1 Ti", 0.14]], "structure_Å": "Ti1 0.00 0.00 1.36; F2 -0.85 -1.65 2.01; Si(s) 0.98 -0.98 -0.69; Si(s) -1.81 0.32 -0.49; Si(s) -0.07 2.25 0.21; Ti(s) -1.20 -2.14 0.07; Ti(s) 2.42 1.04 -0.03"}, "run_times": ["a search for a fragment's poses with the learned potential PET-MAD (74 atoms): 79 s on 16 vCPUs (Intel Xeon).", "relaxations with a learned potential, and not DFT (74 atoms): 14 s on one shared H100.", "rev-vdW-DF2 relaxation of a slab, 6 runs (72 to 74 atoms): 31 to 404 s each on 16 vCPUs (AMD EPYC, Intel Xeon).", "rev-vdW-DF2 single point on a slab, with a search for lower electronic states, 4 runs (72 to 74 atoms): 14 to 387 s each on 16 vCPUs (AMD EPYC, Intel Xeon).", "r²SCAN+rVV10 single point on a slab, with a search for lower electronic states, 2 runs (72 to 74 atoms): 104 to 307 s each on 16 vCPUs (AMD EPYC, Intel Xeon).", "optB88-vdW single point on a slab, with a search for lower electronic states, 2 runs (72 to 74 atoms): 31 to 219 s each on 16 vCPUs (AMD EPYC).", "RPBE single point on a slab, with a search for lower electronic states, 2 runs (72 to 74 atoms): 40 to 105 s each on 16 vCPUs (AMD EPYC, Intel Xeon).", "rev-vdW-DF2 force constants of an adsorbate by finite differences in the DFT code (74 atoms): 217 s on 16 vCPUs (AMD EPYC)."]}